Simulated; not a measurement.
{"material": "amorphous SiO₂/largely crystalline HfO₂ with an oxide layer of 75% Ga and 25% Eu", "family": "dipole layers between amorphous silica and largely crystalline hafnia", "design": {"dopant": "Eu", "codopant": "Ga", "share": 75}, "added_cations_1e14_per_cm2": {"Eu": 1.81, "Ga": 5.44}, "method": "Learned potentials made this structure. NEP89 quenched the two films, and PET-MAD relaxed them, and then, with every mass set to 25 u, melted the middle of the stack at 5000 K, held it at 3200 K for 4.5 ps, cooled it to 1400 K in 9 ps and then to 100 K, and relaxed it. r²SCAN in VASP at 420 eV (PAW, Γ point, dipole correction) then relaxed it for up to 12 steps, towards 0.12 eV/Å. Atoms tagged 0 stayed where the potentials put them, and those tagged 2 moved as one body. A threshold shift is the vacuum step of a blank, which is the same stack with a layer of HfO₂, less this stack's. The learned potential is poor for open 4f shells, so it melted Y in place of Eu, and only the DFT relaxation tells the two apart. There Eu is trivalent, with its 4f electrons held in the core, so their levels are left out of the gap. Our DFT code has no PAW file of Eu, Gd or Yb with 4f in the core, so VASP calculated these cells. The undoped ones are our DFT code's.", "check_against_measurements": "This method missed its check: for six elements, differences between mean shifts were 0.32 V off, where 0.25 was allowed and predicting no change gives 0.44. That supports a large change's direction, and not its size. The other quantities are unchecked. No measured shift was compared for Eu. No measured shift was compared for Ga.", "limits": "There is no silicon channel, gate metal or fixed charge, and the layer was put at the interface by hand. The potentials have no explicit long-range electrostatics. PET-MAD's energies favour large dipoles more than r²SCAN's do, so it probably exaggerates differences between layers. The slab's free faces can set its gap. The melt's height is fixed by an assumed volume for each oxide, which the added thickness mostly repeats.", "note": "This is one small glass. Its step scatters from glass to glass by 0.6 to 1.2 V, depending on the layer, so only the mean of many is a prediction. A state's shares are of its weight inside VASP's PAW spheres, and another division would give other shares.", "zero_of_the_shifts": "The blank only adds HfO₂ to HfO₂, which should shift nothing, yet its vacuum step lies 0.26 ± 0.05 V from that of the stack with no layer, for an unknown cause. So the zero of these shifts is unsure by about that much, and those from the blank were mostly more negative than the measured ones. This layer's mean shift is negative from the blank and positive from the stack with no layer, so the calculation doesn't show which way it moves a threshold.", "threshold_shift_of_all_cells_V": {"mean": -0.096, "standard_error": 0.076, "cells": 128, "mean_from_the_stack_with_no_layer": 0.169}, "r2SCAN": {"vacuum_step_hafnia_less_silica_eV": -1.585, "slab_gap_eV": 4.522, "highest_filled_state_shares": {"O": 0.93, "Si": 0.0, "Hf": 0.06, "Eu": 0.0, "Ga": 0.0}, "lowest_empty_state_shares": {"O": 0.38, "Si": 0.03, "Hf": 0.3, "Eu": 0.06, "Ga": 0.23}, "threshold_shift_V": -0.192, "largest_force_left_eV_per_angstrom": 0.484, "dopants": {"Eu": {"effective_coordination_number": 5.21, "oxygen_bond_angstrom": 2.314, "share_of_its_oxygens_on_Si": 0.56, "share_of_its_oxygens_on_Hf": 0.22}, "Ga": {"effective_coordination_number": 3.95, "oxygen_bond_angstrom": 1.854, "share_of_its_oxygens_on_Si": 0.55, "share_of_its_oxygens_on_Hf": 0.4}}, "Si_O_Si_bridges": 39, "oxygens_on_one_Si": 18, "O_O_bonds": 0}, "structure_from_the_learned_potentials": {"cell_angstrom": [10.5, 10.5, 29.0], "elements": "O O Si O Si Si Si O O O O Si O O O O O O O Si O Si O Si O Si Si O O Si O Si O O O O O Si O O Si O Si Si O O Si O O O O Si Si O O O Si O Si O O O O O O O O Si O Si Si O O O O O Hf O O Hf Hf Hf O O Hf O O O O O Hf O O Hf Hf Hf Hf O O O O O Hf O Hf O O O Hf O O O O O O O Hf Hf Hf Hf Hf O Hf Hf O O O O O O Hf O O Hf O O O Hf O O Hf O O O Eu Ga Ga Eu O Ga O O Ga O O O O O Ga O O O O Ga", "tags": "10101110010010010110101010010010010000111011101000000100111001110110001011212111111121122221121212111121122121122222111111212111111121111221111111111111111111111111", "positions_angstrom": [[3.524, 1.283, 9.904], [4.858, 1.587, 7.546], [4.934, 6.816, 9.426], [4.294, 5.002, 6.624], [0.711, 3.598, 11.199], [2.231, 0.953, 10.826], [7.558, 2.127, 14.167], [9.667, 4.363, 6.028], [8.791, 8.791, 8.172], [9.887, 3.954, 10.352], [9.619, 6.216, 7.692], [8.195, 3.984, 6.649], [4.104, 5.808, 10.376], [8.882, 0.385, 5.077], [7.023, 5.058, 6.293], [8.737, 5.259, 13.391], [2.601, 3.229, 5.812], [1.582, 10.046, 10.491], [7.687, 2.312, 10.305], [2.325, 1.642, 5.913], [10.138, 9.111, 12.292], [7.65, 1.052, 5.923], [3.445, 5.751, 12.954], [9.894, 7.629, 8.428], [4.842, 9.501, 12.42], [5.708, 5.776, 6.881], [1.197, 8.036, 6.152], [8.617, 9.172, 14.325], [0.794, 8.129, 7.75], [0.125, 5.529, 6.598], [5.583, 7.972, 10.326], [8.999, 10.402, 8.177], [2.305, 1.253, 7.516], [2.26, 7.427, 11.54], [0.942, 1.291, 5.17], [7.701, 0.554, 7.475], [5.988, 5.991, 8.468], [3.509, 1.893, 8.423], [6.514, 10.442, 10.527], [7.343, 8.507, 12.091], [7.472, 4.602, 12.485], [0.524, 9.231, 5.3], [6.0, 9.127, 11.37], [2.892, 5.906, 11.432], [1.801, 4.777, 11.035], [8.339, 3.732, 8.246], [0.556, 5.964, 16.781], [3.242, 3.494, 8.432], [4.696, 9.592, 6.989], [5.389, 7.23, 6.219], [7.774, 2.646, 5.87], [4.857, 0.524, 6.288], [4.173, 8.086, 6.897], [7.548, 4.787, 10.871], [3.883, 7.493, 8.39], [3.593, 0.827, 5.304], [8.357, 3.721, 9.876], [3.73, 7.645, 14.802], [8.586, 9.295, 12.748], [1.544, 5.079, 7.258], [6.196, 0.616, 5.389], [8.427, 0.406, 12.203], [1.121, 2.142, 10.64], [10.196, 7.46, 9.991], [0.556, 6.672, 5.531], [9.117, 0.315, 9.721], [7.635, 3.019, 12.814], [10.387, 0.167, 5.657], [2.803, 8.039, 6.036], [2.924, 4.26, 7.027], [7.894, 0.774, 10.69], [10.269, 0.291, 7.267], [5.035, 2.666, 20.633], [8.469, 1.068, 21.123], [6.082, 4.437, 22.099], [8.108, 4.616, 17.351], [1.807, 6.183, 23.076], [5.039, 6.191, 20.581], [10.027, 2.716, 18.54], [1.546, 6.149, 19.407], [3.721, 4.053, 17.349], [3.339, 7.914, 16.927], [0.482, 7.922, 19.741], [8.484, 7.886, 21.133], [9.492, 0.934, 22.854], [7.568, 2.788, 19.42], [7.788, 9.715, 19.58], [6.08, 0.936, 22.107], [8.278, 2.684, 23.201], [3.137, 7.935, 23.038], [6.97, 6.189, 21.481], [5.174, 8.079, 17.649], [5.027, 2.275, 17.017], [1.808, 9.68, 23.08], [4.074, 7.93, 21.175], [6.971, 2.686, 21.482], [1.534, 2.58, 19.326], [8.276, 6.179, 23.196], [7.958, 1.156, 17.364], [0.561, 4.46, 19.991], [1.295, 7.355, 16.528], [0.492, 0.843, 19.839], [9.494, 4.435, 22.841], [1.98, 9.404, 13.591], [8.034, 5.17, 15.389], [3.133, 0.933, 23.027], [0.056, 2.677, 22.138], [2.449, 9.76, 17.387], [6.971, 9.687, 21.484], [8.474, 4.459, 21.096], [2.57, 6.194, 21.198], [8.276, 9.681, 23.207], [0.055, 6.182, 22.14], [0.054, 9.68, 22.149], [6.08, 7.936, 22.108], [0.768, 4.43, 23.914], [4.088, 4.408, 21.186], [4.035, 0.933, 21.146], [6.392, 6.59, 17.751], [9.174, 4.434, 19.173], [6.852, 2.906, 17.519], [10.143, 5.235, 15.612], [9.493, 7.935, 22.85], [8.984, 8.08, 19.075], [3.135, 4.436, 23.026], [2.944, 7.706, 19.046], [3.929, 5.925, 16.583], [2.511, 9.51, 21.164], [7.315, 3.302, 15.38], [7.606, 6.285, 19.452], [4.66, 5.734, 14.582], [5.009, 9.668, 20.639], [0.767, 0.935, 23.923], [9.02, 0.935, 19.145], [4.141, 3.838, 15.131], [1.678, 5.014, 17.47], [3.134, 4.322, 19.306], [1.806, 2.682, 23.074], [0.766, 7.929, 23.921], [9.988, 9.767, 18.182], [1.586, 9.691, 19.278], [2.926, 0.908, 19.466], [0.602, 0.494, 15.539], [2.536, 2.728, 21.218], [9.071, 10.18, 16.127], [4.784, 2.087, 15.176], [0.106, 5.057, 13.675], [0.396, 0.589, 13.419], [8.917, 1.394, 14.546], [2.187, 0.802, 16.389], [5.62, 4.572, 17.996], [0.819, 6.63, 13.692], [3.547, 10.328, 13.364], [6.242, 5.204, 13.327], [6.149, 1.336, 14.247], [10.118, 6.127, 18.178], [3.517, 0.774, 15.013], [8.043, 7.774, 17.324], [2.293, 7.606, 13.589], [2.583, 1.133, 12.412], [6.438, 6.244, 15.696], [2.274, 2.398, 17.36], [0.424, 3.461, 12.824], [0.797, 8.482, 10.976]]}, "structure_after_r2SCAN": {"cell_angstrom": [10.5, 10.5, 29.0], "elements": "O O Si O Si Si Si O O O O Si O O O O O O O Si O Si O Si O Si Si O O Si O Si O O O O O Si O O Si O Si Si O O Si O O O O Si Si O O O Si O Si O O O O O O O O Si O Si Si O O O O O Hf O O Hf Hf Hf O O Hf O O O O O Hf O O Hf Hf Hf Hf O O O O O Hf O Hf O O O Hf O O O O O O O Hf Hf Hf Hf Hf O Hf Hf O O O O O O Hf O O Hf O O O Hf O O Hf O O O Eu Ga Ga Eu O Ga O O Ga O O O O O Ga O O O O Ga", "tags": "10101110010010010110101010010010010000111011101000000100111001110110001011212111111121122221121212111121122121122222111111212111111121111221111111111111111111111111", "positions_angstrom": [[3.591, 1.312, 9.902], [4.858, 1.587, 7.546], [4.914, 6.764, 9.423], [4.294, 5.002, 6.624], [0.748, 3.424, 11.219], [2.447, 0.801, 10.902], [7.836, 2.038, 14.192], [9.667, 4.363, 6.028], [8.791, 8.791, 8.172], [10.002, 3.64, 10.23], [9.619, 6.216, 7.692], [8.195, 3.984, 6.649], [4.138, 5.701, 10.364], [8.882, 0.385, 5.077], [7.023, 5.058, 6.293], [8.648, 5.231, 13.644], [2.601, 3.229, 5.812], [1.855, 9.881, 10.527], [7.618, 2.286, 10.295], [2.325, 1.642, 5.913], [10.281, 9.2, 12.248], [7.65, 1.052, 5.923], [3.341, 5.522, 12.989], [9.894, 7.629, 8.428], [5.18, 9.278, 12.516], [5.708, 5.776, 6.881], [1.197, 8.036, 6.152], [8.598, 8.991, 14.212], [0.794, 8.129, 7.75], [0.125, 5.529, 6.598], [5.605, 7.882, 10.315], [8.999, 10.402, 8.177], [2.305, 1.253, 7.516], [2.271, 7.208, 11.495], [0.942, 1.291, 5.17], [7.701, 0.554, 7.475], [5.988, 5.991, 8.468], [3.509, 1.893, 8.423], [6.542, 10.355, 10.455], [7.608, 8.398, 11.831], [7.53, 4.539, 12.569], [0.524, 9.231, 5.3], [6.182, 8.993, 11.302], [2.914, 5.706, 11.411], [1.87, 4.55, 10.954], [8.339, 3.732, 8.246], [0.891, 5.469, 16.822], [3.242, 3.494, 8.432], [4.696, 9.592, 6.989], [5.389, 7.23, 6.219], [7.774, 2.646, 5.87], [4.857, 0.524, 6.288], [4.173, 8.086, 6.897], [7.802, 4.747, 10.961], [3.883, 7.493, 8.39], [3.593, 0.827, 5.304], [8.413, 3.644, 9.879], [3.827, 7.214, 14.889], [8.693, 9.258, 12.654], [1.544, 5.079, 7.258], [6.196, 0.616, 5.389], [8.406, 0.358, 12.175], [1.197, 1.879, 10.991], [10.21, 7.457, 9.99], [0.556, 6.672, 5.531], [9.135, 0.348, 9.708], [7.805, 2.962, 12.861], [10.387, 0.167, 5.657], [2.803, 8.039, 6.036], [2.924, 4.26, 7.027], [7.879, 0.749, 10.673], [10.269, 0.291, 7.267], [5.339, 2.069, 20.619], [8.759, 0.422, 21.087], [6.385, 3.84, 22.057], [8.472, 3.997, 17.503], [2.11, 5.586, 23.034], [5.313, 5.601, 20.571], [10.367, 2.045, 18.577], [1.855, 5.572, 19.427], [4.011, 3.563, 17.384], [3.617, 7.487, 16.954], [0.713, 7.348, 19.697], [8.842, 7.283, 21.076], [9.795, 0.338, 22.812], [7.879, 2.182, 19.424], [8.028, 9.058, 19.525], [6.383, 0.34, 22.064], [8.581, 2.088, 23.159], [3.44, 7.338, 22.996], [7.273, 5.592, 21.439], [5.459, 7.72, 17.644], [5.292, 1.874, 16.959], [2.11, 9.084, 23.038], [4.38, 7.344, 21.167], [7.274, 2.089, 21.44], [1.849, 1.929, 19.355], [8.579, 5.582, 23.154], [8.209, 0.676, 17.348], [0.917, 3.849, 19.98], [1.584, 6.881, 16.608], [0.744, 0.158, 19.773], [9.797, 3.838, 22.799], [2.21, 9.13, 13.548], [8.389, 5.09, 15.787], [3.436, 0.336, 22.985], [0.358, 2.08, 22.096], [2.649, 9.279, 17.382], [7.273, 9.09, 21.442], [8.773, 3.921, 21.053], [2.875, 5.617, 21.186], [8.579, 9.084, 23.165], [0.358, 5.586, 22.098], [0.357, 9.084, 22.107], [6.383, 7.34, 22.066], [1.07, 3.833, 23.872], [4.401, 3.815, 21.168], [4.357, 0.339, 21.14], [6.371, 6.027, 17.766], [9.55, 3.736, 19.186], [7.146, 2.416, 17.484], [10.486, 4.856, 15.605], [9.795, 7.338, 22.808], [9.234, 7.413, 18.981], [3.438, 3.84, 22.984], [3.21, 7.181, 19.07], [4.296, 5.526, 16.809], [2.817, 8.907, 21.151], [7.61, 3.115, 15.462], [7.702, 5.897, 19.416], [4.79, 5.362, 14.557], [5.314, 9.078, 20.632], [1.07, 0.338, 23.881], [9.259, 0.272, 19.099], [4.279, 3.494, 15.142], [2.016, 4.504, 17.459], [3.437, 3.768, 19.322], [2.109, 2.085, 23.032], [1.069, 7.332, 23.879], [10.091, 9.119, 18.054], [1.881, 9.07, 19.294], [3.208, 0.3, 19.488], [0.916, 0.263, 15.468], [2.859, 2.125, 21.206], [9.412, 9.929, 15.945], [5.027, 1.77, 15.115], [0.052, 5.045, 13.655], [0.672, 0.59, 13.298], [9.225, 1.276, 14.469], [2.483, 0.346, 16.384], [5.902, 4.017, 18.087], [0.68, 6.675, 13.634], [3.798, 10.002, 13.373], [6.085, 5.027, 13.075], [6.477, 1.154, 14.248], [10.437, 5.522, 18.227], [3.831, 0.378, 15.048], [8.335, 6.668, 17.098], [2.363, 7.304, 13.61], [2.951, 0.916, 12.451], [6.504, 5.666, 15.676], [2.58, 1.895, 17.429], [0.385, 3.457, 12.82], [0.904, 8.377, 10.983]]}, "run_times": ["melt and quench of 2 cells with the learned potential PET-MAD, 64 runs (164 atoms): 3,142 to 5,667 s each on 4 vCPUs (AMD EPYC).", "r²SCAN relaxation in VASP, 128 runs (164 atoms): 1,102 to 7,473 s each on 16 vCPUs (AMD EPYC, Intel Xeon).", "HSE06 single point in VASP, 4 runs (164 atoms): 1,458 to 1,995 s each on 16 vCPUs (AMD EPYC, Intel Xeon)."]}